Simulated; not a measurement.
{"formula": "CdSe", "space_group": "P6_3mc", "property": "a dopant's or impurity's charge states, levels and formation energy", "of": {"defect": "Sc on Cd's site"}, "series": ["Guests on Cd's site in CdSe (P6_3mc)", "Sc on Cd's site in different crystals"], "results": {"r²SCAN+rVV10": {"method": {"name": "r²SCAN+rVV10 supercell at one k-point, searched from several starting structures in PBEsol, corrected for its size, and set against HSE06's band edges, with the energies of the states that are stable or nearly so from a larger supercell of 96 atoms at four k-points", "program": "VASP 6.6.1 for the supercells and the alignment of the band edges, and our DFT code for the host's permittivities, gap in HSE06 and competing phases, with our own scripts for the search, the relaxations and the size correction", "known_error": "As it's run here, 16 levels of single donors were 0.12 eV from measured ones on average, or 39% of their mean depth. It gave no value for 4 more, which may be the harder ones. The tests of the method as it's run here weren't blind: the calculation, and our rules for which values count, were refined after results on those cases had been seen, though nothing was fitted to them. With earlier builds and no larger supercell, a blind test missed our pass mark on 20 donors, whose depths were 0.15 eV from measured ones on average (75% of the mean depth). Formation energies were checked only for 8 interstitial 3d metals in Si, and were 0.43 eV (16%) from measured ones on average, and mostly too low.", "formation_energies": "They are VASP's, all lowered by 0.01 eV, which is our DFT code's difference from it on single points at a charge of +1, each with its own elements. That is because VASP's PAW files here are lighter."}, "values": {"host_band_gap_in_HSE06_eV": 1.58, "stable_charges": [1, 0], "further_charges_may_be_stable": true, "transition_levels": [{"charges": "+1/0", "rests_on": "a hydrogen-like model with r²SCAN's band mass", "above_valence_band_eV": 1.57, "below_conduction_band_eV": 0.02, "kind": "shallow donor"}], "formation_energy_with_fermi_level_at_valence_band_top_eV": {"+1": -0.67, "0": 0.9}, "formation_energy_with_fermi_level_in_mid_gap_eV": 0.12, "growth_for_these_energies": {"favours_the_defect": "most", "chemical_potentials_from_elements_at_0_K_eV": {"Sc": -2.78, "Cd": 0.0}, "in_equilibrium_with": ["elemental Cd", "solid CdSc₂Se₄ from the Materials Project"]}}, "bader_charges": {"method": "Bader's partition of r²SCAN+rVV10's density in our DFT code, on VASP's structures and spins, in units of e. They are usually much smaller than formal charges.", "by_the_cell's_charge": {"+1": {"guest": 1.8, "atom_that_it_replaces": 0.82, "nearest_neighbours": [{"element": "Se", "count": 4, "mean_charge": -0.97, "in_the_perfect_crystal": -0.82}]}}}, "second_code": {"method": "Our DFT code repeated the stable states in r²SCAN+rVV10 as single points on VASP's structures and spins, with its own PAW files and its own energies of the elements. It then searched each for a lower electronic state, with the spin free and the atoms held. The structures, the band edges, any change in a larger supercell and any hydrogen-like estimate are taken from the first calculation, so those aren't checked.", "formation_energy_from_the_elements_in_mid_gap": {"VASP_eV": -2.65, "dft_eV": -2.66, "difference_as_percent": -0.3}, "search_by_charge": {"+1": "It found no state more than 0.05 eV lower."}}}, "HSE06": {"method": {"name": "HSE06 supercell at one k-point, with the atoms relaxed from where r²SCAN+rVV10 left them after a search in PBEsol, and corrected for its size, with r²SCAN+rVV10's changes of energy in a larger supercell of 96 atoms at four k-points", "program": "Our DFT code, after the semilocal runs in VASP 6.6.1, with our own scripts for the search, the relaxations and the size correction", "known_error": "As it's run here, 19 levels of single donors were 0.10 eV from measured ones on average, or 32% of their mean depth. It gave no value for 1 more, which may be the harder ones. The tests of the method as it's run here weren't blind: the calculation, and our rules for which values count, were refined after results on those cases had been seen, though nothing was fitted to them. With an earlier build of VASP, no larger supercell and the atoms held, a blind test missed our pass mark on 20 donors, whose depths were 0.13 eV from measured ones on average (59% of the mean depth)."}, "values": {"host_band_gap_eV": 1.58, "stable_charges": [1, 0], "further_charges_may_be_stable": true, "transition_levels": [{"charges": "+1/0", "rests_on": "a hydrogen-like model with r²SCAN's band mass", "above_valence_band_eV": 1.57, "below_conduction_band_eV": 0.02, "kind": "shallow donor"}]}}, "DD-RSH-CAM": {"method": {"name": "DD-RSH-CAM supercell at one k-point, with the atoms relaxed from where r²SCAN+rVV10 left them after a search in PBEsol, and corrected for its size, with r²SCAN+rVV10's changes of energy in a larger supercell of 96 atoms at four k-points", "program": "Our DFT code, after the semilocal runs in VASP 6.6.1, with our own scripts for the search, the relaxations and the size correction", "known_error": "As it's run here, 20 levels of single donors were 0.15 eV from measured ones on average, or 50% of their mean depth, and mostly too deep. The tests of the method as it's run here weren't blind: the calculation, and our rules for which values count, were refined after results on those cases had been seen, though nothing was fitted to them. With an earlier build of VASP, no larger supercell and the atoms held, a blind test missed our pass mark on 17 donors, whose depths were 0.19 eV from measured ones on average (79% of the mean depth)."}, "values": {"host_band_gap_eV": 2.1, "stable_charges": [1, 0], "further_charges_may_be_stable": true, "transition_levels": [{"charges": "+1/0", "rests_on": "a hydrogen-like model with r²SCAN's band mass", "above_valence_band_eV": 2.09, "below_conduction_band_eV": 0.02, "kind": "shallow donor"}]}}}, "agreement": "The functionals r²SCAN+rVV10, HSE06 and DD-RSH-CAM agree that this defect can turn positive (a donor level), and that it is stable at a charge of +1 and 0. A level counts here however deep it is, and needn't dope the crystal. Further charges may be stable in each. The one level that can be compared is (+1/0): r²SCAN+rVV10, HSE06 and DD-RSH-CAM make it shallow by the same hydrogen-like model, and differ by 1% of the gap. These results aren't independent: the hybrids start from r²SCAN+rVV10's structures and spins, or from each other's, and try no other charge, and r²SCAN+rVV10 takes HSE06's band edges.", "formation_energy_from_the_elements_in_mid_gap": {"about": "The guest comes from its element at 0 K, and any atom that it replaces returns to its own, so no compound limits their chemical potentials. The Fermi level is in the middle of HSE06's gap, and each method has its own lowest charge there. The elements have r²SCAN's structures and magnetic orders in each method, but for weak moments and moves worth under 0.05 eV, and any change that r²SCAN found in a larger supercell is added in each. Unless it's noted otherwise, the r²SCAN and rev-vdW-DF2 values are VASP's, shifted by our DFT code's difference from it on single points in r²SCAN. The HSE06 value comes from the same code and supercells as its levels, with no dispersion forces. The rev-vdW-DF2 value comes from single points in VASP on r²SCAN's structures and spins, at each charge within 0.5 eV of the lowest in r²SCAN. HSE06's and rev-vdW-DF2's formation energies haven't been checked against measurements. HSE06's value rests on elemental Sc, and a hybrid is poorly suited to a metal with partly filled d bands.", "r²SCAN+rVV10": {"program": "VASP, shifted towards our DFT code", "charge": 1, "energy_eV": -2.66}, "HSE06": {"program": "our DFT code", "charge": 1, "energy_eV": -2.67, "by_charge_with_fermi_level_at_valence_band_top_eV": {"+1": -3.46}}, "rev-vdW-DF2": {"program": "VASP, shifted towards our DFT code", "charge": 1, "energy_eV": -2.5}, "agreement": {"on_the_sign": "they agree", "spread_eV": 0.17, "spread_as_percent_of_the_mean_size": 7}}, "explaining_quantities": {"about": "These are for the first supercell, and the charges that came out stable, except those whose energy is only an estimate. Each functional relaxes from the last one's structure, and stops once it's predicted to gain under 8 meV more (16 in r²SCAN, after its first step), so distances may be a few hundredths of an Å off its own minimum, or still the last one's. One k-point can split bonds that should be equal, by as much as 6% for a soft centre in a narrow gap, and so a splitting of that size doesn't show a real distortion. A guest's move off its site may be false too. Orbitals are Kohn–Sham ones at the supercell's one k-point, which misses the band edges, and count from that functional's own valence-band top with no correction for the cell's charge, so they aren't transition levels. The nearest atoms needn't all be bonded.", "host_band_edges_on_r²SCAN+rVV10's_structure_with_the_mean_potentials_aligned": {"r²SCAN+rVV10": {"valence_band_top_eV": 0.0, "conduction_band_bottom_eV": 1.07}, "HSE06": {"valence_band_top_eV": -0.29, "conduction_band_bottom_eV": 1.3}}, "host_static_permittivity_in_r²SCAN_principal_values": [9.4, 9.4, 9.9], "r²SCAN+rVV10": {"moments_and_shares": "within VASP's atomic spheres", "nearest_atoms_of_the_replaced_atom_Å": {"Se": [2.64, 2.64, 2.64, 2.65]}, "by_charge": {"+1": {"no_atom_moved_in_this_functional": true, "nearest_atoms_Å": {"Se": [2.58, 2.58, 2.59, 2.59]}, "guest_off_its_site_Å": 0.01, "largest_move_of_a_host_atom_Å": 0.08, "the_cell's_moment_μB": 0, "highest_filled_orbital": {"eV": -0.28, "percent_on_the_guest": 1}, "lowest_empty_orbital": {"eV": 2.05, "percent_on_the_guest": 14}}}}, "HSE06": {"moments_and_shares": "Hirshfeld's and Voronoi's, in our DFT code", "nearest_atoms_of_the_replaced_atom_Å": {"Se": [2.64, 2.64, 2.64, 2.65]}, "by_charge": {"+1": {"no_atom_moved_in_this_functional": true, "nearest_atoms_Å": {"Se": [2.58, 2.58, 2.59, 2.59]}, "guest_off_its_site_Å": 0.01, "largest_move_of_a_host_atom_Å": 0.08, "the_cell's_moment_μB": 0, "highest_filled_orbital": {"eV": -0.3, "percent_on_the_guest": 1}, "lowest_empty_orbital": {"eV": 2.59, "percent_on_the_guest": 6}}}}, "DD-RSH-CAM": {"moments_and_shares": "Hirshfeld's and Voronoi's, in our DFT code", "nearest_atoms_of_the_replaced_atom_Å": {"Se": [2.64, 2.64, 2.64, 2.65]}, "by_charge": {"+1": {"nearest_atoms_Å": {"Se": [2.57, 2.57, 2.57, 2.57]}, "guest_off_its_site_Å": 0.02, "largest_move_of_a_host_atom_Å": 0.09, "the_cell's_moment_μB": 0, "highest_filled_orbital": {"eV": -0.3, "percent_on_the_guest": 1}, "lowest_empty_orbital": {"eV": 3.13, "percent_on_the_guest": 4}}}}}, "structure": {"host": {"relaxed_in": "r²SCAN+rVV10", "relaxed_by": "our DFT code", "cell": {"a": 4.316, "c": 7.043}, "sites": [["Cd", "2b", "1/3", "2/3", 0], ["Se", "2b", "1/3", "2/3", 0.3757]], "starting_structure": "a measured one from the Crystallography Open Database"}, "defect_in_r²SCAN+rVV10": {"supercell_vectors_Å": [[8.633, 0.0, -7.043], [-4.316, 7.476, -7.043], [4.316, 7.476, 7.043]], "the_16_nearest_atoms_from_the_guest_by_charge_Å": {"+1": [["Se", 0.0, 2.44, -0.85], ["Se", 0.01, -0.01, 2.58], ["Se", -2.11, -1.23, -0.85], ["Se", 2.11, -1.23, -0.84], ["Cd", 0.01, 2.48, -3.54], ["Cd", -2.17, -1.26, 3.53], ["Cd", 2.18, 3.74, 0.03], ["Cd", -2.16, -1.25, -3.55], ["Cd", 2.16, -1.26, -3.54], ["Cd", -4.34, 0.0, 0.03], ["Cd", -2.19, 3.75, 0.02], ["Cd", 4.34, 0.01, 0.02], ["Cd", 0.0, 2.51, 3.54], ["Cd", -2.15, -3.78, 0.02], ["Cd", 2.16, -3.78, 0.03], ["Cd", 2.19, -1.27, 3.54]]}}}, "notes": {"on all the methods": ["Charges from +1 to −1 were calculated, in a supercell of 48 atoms whose images lie 11.1 Å apart. There, at one mean-value k-point, away from Γ, VASP relaxed 15 defect structures with PBEsol, and then, with r²SCAN+rVV10, the best at each charge that the defect held. A relaxation stops, often at its first step in the second functional, once it is predicted to gain under 4 meV more in the first or 8 meV in the second (16 after its first step), and that gain is counted. One that runs out of steps may have up to 50 meV left. The size correction (after Kumagai and Oba) uses a static permittivity of 9.4 to 10.0 by axis. Of the structures in PBEsol, 4 began from random distortions, at a charge of +1. Where PBEsol left other forms near the best there, the lowest few were relaxed in r²SCAN+rVV10 too. That stage found no clearly lower state that is counted.", "Only the nearest neighbours are listed, so longer bonds may be left out.", "Every value leaves out spin–orbit coupling, which in r²SCAN+rVV10 narrows the host's gap by 0.12 eV (11%).", "The host was relaxed with its symmetry kept. On a coarser k-mesh that both codes took, VASP's gap with the supercell's PAW files differs from our DFT code's in HSE06 by −0.005 eV (−0.3%), and in DD-RSH-CAM by +0.011 eV (+0.5%).", "DD-RSH-CAM's share of exact exchange comes from the electronic permittivity in r²SCAN, and wasn't made self-consistent. Fitted to the screening in the random-phase approximation on r²SCAN's bands, its inverse range is 1.19 Å⁻¹.", "The search can still miss a lower structure. In 91 settled defects of a random sample, twelve further random starting structures at each charge that they held lowered the least energy at some Fermi level by over 0.1 eV in 11, in r²SCAN's first supercell. The median of those falls was 0.4 eV (17% of the gap), and the largest 1.9 eV. Counting unstable charges too, 27 of 424 states fell by over 0.1 eV. This record's values include no such further random structures.", "To scale any error here, 0.1 eV is 6.3% of this crystal's gap in HSE06. The tests and other runs of ours that the methods' notes cite mostly used earlier builds of the programs."], "on r²SCAN+rVV10": ["Aligned by the mean electrostatic potential, HSE06's valence-band top lies 0.29 eV below r²SCAN+rVV10's, and its conduction-band bottom 0.22 eV above r²SCAN+rVV10's, whose gap is 1.07 eV with the supercell's settings. Unless it is said below, a deep level stays put while those edges move, so its depth changes by that edge's shift.", "With r²SCAN+rVV10, VASP also relaxed the states that are stable or nearly so in a larger supercell, of 96 atoms whose images lie 14.1 Å apart, and corrected them likewise. That changed their energies by 0.00 eV at +1. In that cell they and the perfect crystal were last relaxed with four k-points in place of one, which by itself changed their energies by up to 0.01 eV. The results include those changes, while the structures are the first cell's. Any other charge takes the change of the nearest one that was repeated. Counting from the valence-band top, the first cell alone gave (+1/0) shallow, about 0.017 eV from the conduction-band bottom by a hydrogen-like model.", "The level (+1/0) is shallow: no deeper state of its electron was found by a search that began in PBEsol, and a hydrogen-like model with a calculated band mass of 0.11 free-electron masses binds it by roughly 0.017 eV.", "At a charge of +1, it has 4 Se at 2.58 Å, where Cd had 4 Se at 2.64 Å.", "Where Sc has a partly filled d or f shell, its levels are less sure, since r²SCAN misplaces such a shell. At a charge of −1 the extra electrons spread widely from each of the search's usual starting structures that settled in PBEsol, whose conduction band lies too low. So four distorted starting structures were relaxed again at a k-point where that band lies 0.75 eV higher. The lowest structure that kept those electrons localised gave no such state back at the usual k-point, with its atoms held. A DX centre isn't ruled out.", "With the Fermi level less than 0.67 eV above the valence-band top its energy is below zero, so it would form until it had pushed the Fermi level back.", "The chemical potentials rest on energies at 0 K in r²SCAN+rVV10, by our DFT code, of the elements, the host and any competing phases, each relaxed within its symmetry and searched for lower magnetic states in small cells. Those phases were picked from lists of known and predicted crystals by earlier calculations and learned potentials' estimates, so one may have been missed. Unmeasured cells that seem to be only the host with a little of the guest weren't counted."], "on HSE06": ["Our DFT code then relaxed the perfect cell and two of the defect's structures in HSE06, on the same lattice but without dispersion forces. The perfect cell's atoms hardly moved. The valence-band top and the gap of 1.58 eV are HSE06's by our DFT code for the crystal's own cell, whose atoms were relaxed likewise, but on a k-mesh and with its symmetry kept. That hardly changed the gap.", "At each structure's end our DFT code searched for a lower electronic state, with the net spin free. The atoms were held in that search, so it can miss a state that is lower only once they have moved. For the states that count it found none more than 0.03 eV lower.", "With r²SCAN+rVV10, VASP also relaxed the states that are stable or nearly so in a larger supercell, of 96 atoms whose images lie 14.1 Å apart, and corrected them likewise. That changed their energies by 0.00 eV at +1. In that cell they and the perfect crystal were last relaxed with four k-points in place of one, which by itself changed their energies by up to 0.01 eV. HSE06 wasn't run in that cell, and its energies at those charges are given the same changes. Any other charge takes the change of the nearest one that was repeated.", "As the Fermi level rises through the gap, the defect's charge goes from +1 to 0. (+1/0) is shallow: no deeper state of its electron was found, and a hydrogen-like model with a calculated band mass of 0.11 free-electron masses binds it by roughly 0.017 eV. No negative state was found to be stable in the gap.", "Counting from the valence-band top, the study from r²SCAN+rVV10's energies, in the same gap, has (+1/0) shallow, about 0.017 eV from the conduction-band bottom by a hydrogen-like model.", "At a charge of +1, it has 4 Se at 2.58 Å, where Cd had 4 Se at 2.64 Å.", "In HSE06 some of the charge is in a band at a charge of 0, so that state is left out.", "The defect's own relaxation in HSE06 gained 0.00 eV at +1.", "Where Sc has a partly filled d or f shell, its levels are less sure, since its starting structures and spins come from semilocal functionals, and a hybrid too can misplace such a shell. At a charge of −1 the extra electrons spread widely from each of the search's usual starting structures that settled in PBEsol, whose conduction band lies too low. So four distorted starting structures were relaxed again at a k-point where that band lies 0.75 eV higher. The lowest structure that kept those electrons localised gave no such state back at the usual k-point, with its atoms held. A DX centre isn't ruled out.", "These further numbers aren't settled. A state at a charge of 0 isn't counted, since some of the charge is in a band. If it is counted, then by HSE06's own states, at +1 and 0, (+1/0) lies 0.77 eV inside the conduction band. The energy of so spread an electron depends on the cell. At its one k-point, the perfect crystal's lowest empty level lies 1.09 eV above the conduction-band bottom, and the electron gains up to 0.10 eV by exchange with itself.", "A shallow level's depth isn't the hybrid's own, since the model takes the mass and permittivity that the study in r²SCAN used."], "on DD-RSH-CAM": ["Our DFT code then relaxed the perfect cell and two of the defect's structures in DD-RSH-CAM, on the same lattice but without dispersion forces. The perfect cell's atoms hardly moved. The valence-band top and the gap of 2.10 eV are DD-RSH-CAM's by our DFT code for the crystal's own cell, whose atoms were relaxed likewise, but on a k-mesh and with its symmetry kept. That hardly changed the gap. DD-RSH-CAM's share of exact exchange falls from 100% at short range to 16% at long range, which is the inverse of the crystal's electronic permittivity, and is half way between at 0.4 Å.", "At each structure's end our DFT code searched for a lower electronic state, with the net spin free. The atoms were held in that search, so it can miss a state that is lower only once they have moved. For the states that count it found none more than 0.03 eV lower.", "With r²SCAN+rVV10, VASP also relaxed the states that are stable or nearly so in a larger supercell, of 96 atoms whose images lie 14.1 Å apart, and corrected them likewise. That changed their energies by 0.00 eV at +1. In that cell they and the perfect crystal were last relaxed with four k-points in place of one, which by itself changed their energies by up to 0.01 eV. DD-RSH-CAM wasn't run in that cell, and its energies at those charges are given the same changes. Any other charge takes the change of the nearest one that was repeated.", "As the Fermi level rises through the gap, the defect's charge goes from +1 to 0. (+1/0) is shallow: no deeper state of its electron was found, and a hydrogen-like model with a calculated band mass of 0.11 free-electron masses binds it by roughly 0.017 eV. No negative state was found to be stable in the gap.", "Counting from the valence-band top, the study from r²SCAN+rVV10's energies, in HSE06's gap of 1.6 eV, has (+1/0) shallow, about 0.017 eV from the conduction-band bottom by a hydrogen-like model.", "At a charge of +1, it has 4 Se at 2.57 Å, where Cd had 4 Se at 2.64 Å.", "In DD-RSH-CAM some of the charge is in a band at a charge of 0, so that state is left out.", "The defect's own relaxation in DD-RSH-CAM gained 0.00 eV at +1.", "Where Sc has a partly filled d or f shell, its levels are less sure, since its starting structures and spins come from semilocal functionals, and a hybrid too can misplace such a shell. At a charge of −1 the extra electrons spread widely from each of the search's usual starting structures that settled in PBEsol, whose conduction band lies too low. So four distorted starting structures were relaxed again at a k-point where that band lies 0.75 eV higher. The lowest structure that kept those electrons localised gave no such state back at the usual k-point, with its atoms held. A DX centre isn't ruled out.", "These further numbers aren't settled. A state at a charge of 0 isn't counted, since some of the charge is in a band. If it is counted, then by DD-RSH-CAM's own states, at +1 and 0, (+1/0) lies 0.63 eV inside the conduction band. The energy of so spread an electron depends on the cell. At its one k-point, the perfect crystal's lowest empty level lies 1.10 eV above the conduction-band bottom, and the electron gains up to 0.26 eV by exchange with itself.", "A shallow level's depth isn't the hybrid's own, since the model takes the mass and permittivity that the study in r²SCAN used."]}, "run_times": ["HSE06 single point, with a search for lower states, in our DFT code (48 atoms): 189 s on 8 vCPUs (AMD EPYC).", "HSE06 relaxation, with a search for lower states, in our DFT code, 3 runs (48 atoms): 92 to 329 s each on 8 vCPUs (AMD EPYC).", "HSE06 band edges of the host in our DFT code (4 atoms): 6 s on 16 vCPUs (AMD EPYC).", "HSE06 relaxation of the host's own cell in our DFT code (4 atoms): 55 s on 8 vCPUs (Intel Xeon).", "DD-RSH-CAM single point, with a search for lower states, in our DFT code (48 atoms): 236 s on 8 vCPUs (AMD EPYC).", "DD-RSH-CAM relaxation, with a search for lower states, in our DFT code, 3 runs (48 atoms): 107 to 546 s each on 8 vCPUs (AMD EPYC).", "DD-RSH-CAM band edges of the host in our DFT code (4 atoms): 9 s on 16 vCPUs (AMD EPYC).", "DD-RSH-CAM relaxation of the host's own cell in our DFT code (4 atoms): 51 s on 8 vCPUs (Intel Xeon).", "HSE06 single point of a reference in our DFT code, 2 runs (2 atoms): 17 to 18 s each on 8 vCPUs (AMD EPYC).", "r²SCAN+rVV10 single point, with a search for lower states, in our DFT code, 2 runs (48 atoms): 43 to 59 s each on 8 vCPUs (AMD EPYC).", "r²SCAN+rVV10 single point of a reference in our DFT code, 2 runs (2 atoms): 4 to 8 s each on 8 vCPUs (AMD EPYC)."]}